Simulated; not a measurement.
{"formula": "Ca2NiPt4Ge3", "space_group": "P-4m2", "property": "plasma frequency and Fermi velocity", "method": {"name": "r²SCAN", "program": "The DFT code and BoltzTraP2 26.3.1", "known_error": "In our tests on 28 metals, its plasma frequencies missed the measured ones by 13% in the median and were mostly too high, most of all in the magnets Fe and FeSn, at 1.7 and 2.6 times the measured."}, "notes": ["BoltzTraP2 interpolated the bands from 276 irreducible k-points. The sums over the Fermi surface are at 300 K, without spin–orbit coupling. The plasma frequency is Drude's, unscreened. All electrons are taken to have one mean free path λ, which isn't calculated. Correlations that make electrons heavier are left out."], "structure": {"cell": {"a": 4.109, "c": 10.663}, "sites": [["Ca", "2g", 0, 0.5, 0.2414], ["Ni", "1a", 0, 0, 0], ["Pt", "1c", 0.5, 0.5, 0.5], ["Pt", "1d", 0, 0, 0.5], ["Pt", "2g", 0, 0.5, 0.865], ["Ge", "1b", 0.5, 0.5, 0], ["Ge", "2g", 0, 0.5, 0.6388]], "relaxed_in": "r²SCAN", "starting_structure": "a calculated one from the Alexandria database"}, "values": {"plasma_frequency_eV": 3.55, "rms_fermi_velocity_1e5_m_per_s": 3.71, "resistivity_times_mean_free_path_1e-16_ohm_m2": 15.7, "lowest_plasma_frequency_eV": 2.7, "highest_plasma_frequency_eV": 3.91, "resistivity_times_mean_free_path_along_best_axis_1e-16_ohm_m2": 13.0, "resistivity_times_mean_free_path_along_worst_axis_1e-16_ohm_m2": 26.7}, "ground_state": {"method": "r²SCAN", "program": "dft", "energy_above_hull_meV_per_atom": 42, "magnetic_order": "none"}, "notes_on_the_results": {"notes": ["The plasma frequency is 3.91 eV in the ab plane and 2.70 along c, with a root mean square of 3.55. On their own k-mesh, these sums have 0.63 states per eV and atom at the Fermi level.", "The resistivity times λ is 13.0 × 10⁻¹⁶ Ω m² in the ab plane and 26.7 along c, with a harmonic mean of 15.7."]}, "run_times": {"this_property": ["r²SCAN single point with band energies (10 atoms, 256 k-points, bands at 50 k-points): 36 s on 4 vCPUs (AMD EPYC).", "r²SCAN single point with band energies, 4 runs (10 atoms, 256 k-points): from 14 s (bands at 126 k-points) to 33 s (bands at 320 k-points) on 16 vCPUs (AMD EPYC), summing to 92 s.", "BoltzTraP2, band interpolation and Boltzmann transport, 3 runs (10 atoms, 8 bands): from 3 s (50 irreducible k-points) to 4 s (276 irreducible k-points) on 4 vCPUs (AMD EPYC), summing to 10 s.", "Together these used 28 vCPU-minutes."]}}